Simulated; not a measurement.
{"fragment": "CH", "formula": "CH", "covered_by": "O*, 12 in the cell, or 11.9 a nm²", "face": "Rh(111)", "about": "Part of a network of reactions for the thermal atomic layer deposition of Rh on itself. The slab was cut from the crystal at rev-vdW-DF2's lattice (a = 3.811 Å), and is 6.6 Å thick, with its lowest 50% of atoms held. In rev-vdW-DF2's tests of this slab with Cl, CO and an adatom, a finer k-mesh than the energies' moved an energy of adsorption by up to 0.01 eV (0.6%), a wider cell (where the site was the same) by 0.04 eV (2.1%), and more held layers by 0.06 eV (3.0%), where the percentages are of those energies' mean size. The clean slab has no moment in rev-vdW-DF2, but r²SCAN+rVV10 has a magnetic state that is 3 meV an atom lower, which isn't used.", "method": "Plane-wave PAW DFT in our DFT code. rev-vdW-DF2 made the structures and vibrations, from starts that learned potentials proposed, and r²SCAN+rVV10, optB88-vdW and RPBE are single points on those structures. optB88-vdW is close kin to rev-vdW-DF2, so their agreement shows little. RPBE has no dispersion, so it binds large fragments too weakly, to the slab and to each other. A star marks what is adsorbed. Energies are electronic, with no zero-point energy unless they say so. PET-MAD ran with D3 dispersion. The slab is Rh64, with its lowest 32 atoms held, in a cell of 1.01 nm² by 22.5 Å, with a dipole correction. Its k-mesh is 2×2 shifted for structures and 3×3 shifted for energies, which are extrapolated from a Gaussian smearing of 0.2 eV. Each energy had a search for lower electronic states. rev-vdW-DF2's also tested for a magnet, and the other methods have spin only where it found one. In a bond or a structure the slab's atoms are marked (s) and the layer's (l), and z is from the slab's highest atom under the layer alone. Atoms count as bonded within 1.22 times the sum of their covalent radii plus 0.1 Å, and hollows of different stacking aren't told apart. Wavenumbers are with the slab held still, so by the reduced mass the stretch of a bond to one of its atoms is too low, by up to about half where that atom is much the lighter. The layer is held still too, so the stretch of a heavy atom's bond to one of its light atoms can be several times too low. The layer's copies are spectators, and whatever the equation names is added to them. Every structure has that same count, which stay whole on the slab but are arranged anew, and its energy is taken against the layer alone, as its own search arranged it, which needn't be the lowest way. What is added can squeeze the spectators into the rest of a small cell, which can cost more than on a wide face at this coverage. Only a metal atom that is added, bare or in a complex, may bond to spectators, and not if one of its ligands is their like. Any other bond to one counts as another species, and so as another step. Whether such a layer would form, or last at a process's temperature, isn't tested here.", "the_layer_alone_in_rev-vdW-DF2": {"copies_by_their_bonds": {"O to 3 Rh": 12}}, "known_errors": ["Against 9 binding energies of H, O and small molecules on Ru, Rh and Ir, derived from measurements, the mean absolute error was 0.33 eV (29% of the mean size) in rev-vdW-DF2, 0.49 (43%) in r²SCAN+rVV10, 0.33 (29%) in optB88-vdW and 0.29 (25%) in RPBE. In rev-vdW-DF2, all of them were too strong. RPBE's error is mostly that of NH₃ and two alkanes, which it binds too weakly or not at all. In rev-vdW-DF2, 7 differences between them of over 0.2 eV (0.61 on average) were 25% off, and 100% had the right sign. So rev-vdW-DF2 missed our pass mark (0.2 eV and 25%, with differences under 50% off and 85% right in sign). Trends between faces are barely tested. No measured case had a halogen, a precursor or a large ligand, or was on Mo or a compound.", "That check is of clean faces. Among spectators only two values were checked, water's binding among O on Ru and CO's barrier to burning among O on Rh (with 0.44 of a layer, against the measured 0.5), and the mean absolute error was 0.18 eV (20% of the mean size) in rev-vdW-DF2, 0.33 (37%) in r²SCAN+rVV10, 0.18 (21%) in optB88-vdW and 0.27 (30%) in RPBE. These are too few for a pass.", "A lower arrangement may exist. A fragment that is no step's reactant has seldom had such a start.", "Of 161 random states and tops on covered faces, a search twice as long from another seed found one lower by over 0.1 eV for 29 (18%), by 1.12 eV at most, and only a higher one for 25. It found one for 1 of the 2 that had none.", "In 14 random cases with no spin in the narrower cells, VASP's r²SCAN+rVV10 gave the saddles' heights over their two ends within 0.008 eV of this program's on average (1.0% of their mean size), and 0.04 eV at worst."], "search": "The learned potential PET-MAD relaxed 56 starts, and then 32 changes to the lowest. Some were set aside, as a spectator rose out of contact with the slab (3 starts). Another learned potential relaxed the lowest again. DFT relaxed 4 of the proposed structures.", "reaction": "CH4(g) → CH* + 1.5 H2(g)", "its_energy_eV": {"covered": {"rev-vdW-DF2": 1.49, "r²SCAN+rVV10": 1.54, "optB88-vdW": 1.53, "RPBE": 1.85, "range": "0.36 eV, 22% of their mean size (0.05 eV without RPBE)", "signs": "agree"}, "clean": {"rev-vdW-DF2": 0.59, "r²SCAN+rVV10": 0.6, "optB88-vdW": 0.66, "RPBE": 1.02}}, "rise_from_the_clean_face_eV": {"rev-vdW-DF2": 0.9, "r²SCAN+rVV10": 0.95, "optB88-vdW": 0.87, "RPBE": 0.83, "range": "0.12 eV, 14% of their mean size (0.08 eV without RPBE)", "signs": "agree"}, "in_rev-vdW-DF2": {"bonded": "C to 3 Rh", "bonded_on_the_clean_face": "C to 3 Rh", "bonds_to_the_slab_Å": {"C1–Rh(s)": [1.95, 1.95, 1.98]}, "own_bonds_Å": {"C1–H2": 1.1}, "bader_charge_e": -0.14, "bader_charges_e": {"C1": -0.28, "H2": 0.14}, "work_function_eV": {"the_layer_alone": 6.73, "with_it": 6.39}, "wavenumbers_cm-1": "453 462 662 801 824 3011", "to_the_nearest_spectators_Å": ["C1–O(l) 2.90", "C1–O(l) 2.91", "C1–O(l) 2.96"], "structure_Å": "C1 0.00 0.00 1.19; H2 0.11 0.06 2.28; Rh(s) -1.47 -0.85 0.18; Rh(s) 1.17 -0.83 -0.13; Rh(s) -0.13 1.43 -0.13; O(l) 2.44 -1.57 1.19; O(l) -0.14 2.90 1.19; O(l) -1.50 -2.55 1.24"}, "run_times": ["a search for a fragment's layers with the learned potential PET-MAD (84 atoms): 712 s on 16 vCPUs (AMD EPYC).", "anneals by molecular dynamics, and relaxations with a learned potential, and not DFT (76 atoms): 110 s on one shared H100.", "relaxations with a learned potential, and not DFT, 2 runs (76 to 78 atoms): 1 s each on one shared H100.", "rev-vdW-DF2 relaxation of a slab in our DFT code, 8 runs (76 to 78 atoms): 27 to 174 s each on 16 vCPUs (AMD EPYC, Intel Xeon).", "rev-vdW-DF2 single point on a slab in our DFT code, with a search for lower electronic states, 3 runs (76 to 78 atoms): 16 to 565 s each on 16 vCPUs (AMD EPYC, Intel Xeon).", "a search for a fragment's poses with the learned potential PET-MAD (66 atoms): 58 s on 16 vCPUs (AMD EPYC).", "a search for a fragment's poses among spectators with the learned potential PET-MAD (78 atoms): 145 s on 16 vCPUs (AMD EPYC).", "r²SCAN+rVV10 single point on a slab in our DFT code, with a search for lower electronic states, 2 runs (76 to 78 atoms): 114 to 225 s each on 16 vCPUs (AMD EPYC, Intel Xeon).", "optB88-vdW single point on a slab in our DFT code, with a search for lower electronic states, 2 runs (76 to 78 atoms): 37 to 55 s each on 16 vCPUs (AMD EPYC).", "RPBE single point on a slab in our DFT code, with a search for lower electronic states, 2 runs (76 to 78 atoms): 30 to 152 s each on 16 vCPUs (AMD EPYC, Intel Xeon).", "rev-vdW-DF2 force constants of an adsorbate by finite differences in our DFT code (78 atoms): 214 s on 16 vCPUs (Intel Xeon)."]}